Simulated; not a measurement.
{"material": "amorphous SiO₂/largely crystalline HfO₂ with an oxide layer of 75% Mg and 25% Ca", "family": "dipole layers between amorphous silica and largely crystalline hafnia", "design": {"dopant": "Mg", "codopant": "Ca", "share": 25}, "added_cations_1e14_per_cm2": {"Ca": 1.81, "Mg": 5.44}, "method": "Learned potentials made this structure. NEP89 quenched the two films, and PET-MAD relaxed them, and then, with every mass set to 25 u, melted the middle of the stack at 5000 K, held it at 3200 K for 4.5 ps, cooled it to 1400 K in 9 ps and then to 100 K, and relaxed it. r²SCAN at 500 eV (PAW, Γ point, dipole correction) then relaxed it for up to 12 steps, towards 0.12 eV/Å. Atoms tagged 0 stayed where the potentials put them, and those tagged 2 moved as one body. The undoped stacks' and crystalline oxides' values were calculated beforehand in the DFT code, with the same PAW files. A threshold shift is the vacuum step of a blank, which is the same stack with a layer of HfO₂, less this stack's.", "check_against_measurements": "This method missed its check: for six elements, differences between mean shifts were 0.32 V off, where 0.25 was allowed and predicting no change gives 0.44. That supports a large change's direction, and not its size. The other quantities are unchecked. No measured shift was compared for Ca.", "limits": "There is no silicon channel, gate metal or fixed charge, and the layer was put at the interface by hand. The potentials have no explicit long-range electrostatics. PET-MAD's energies favour large dipoles more than r²SCAN's do, so it probably exaggerates differences between layers. The slab's free faces can set its gap. The melt's height is fixed by an assumed volume for each oxide, which the added thickness mostly repeats.", "note": "This is one small glass. Its step scatters from glass to glass by 0.6 to 1.2 V, depending on the layer, so only the mean of many is a prediction. A state's shares are as the DFT code divides it among the atoms, and another division would give other shares.", "zero_of_the_shifts": "The blank only adds HfO₂ to HfO₂, which should shift nothing, yet its vacuum step lies 0.26 ± 0.05 V from that of the stack with no layer, for an unknown cause. So the zero of these shifts is unsure by about that much, and those from the blank were mostly more negative than the measured ones.", "threshold_shift_of_all_cells_V": {"mean": -0.391, "standard_error": 0.074, "cells": 128, "mean_from_the_stack_with_no_layer": -0.126}, "r2SCAN": {"vacuum_step_hafnia_less_silica_eV": -1.54, "slab_gap_eV": 4.223, "highest_filled_state_shares": {"O": 0.95, "Si": 0.03, "Hf": 0.01, "Mg": 0.02, "Ca": 0.0}, "lowest_empty_state_shares": {"O": 0.4, "Si": 0.0, "Hf": 0.6, "Mg": 0.0, "Ca": 0.0}, "threshold_shift_V": -0.052, "largest_force_left_eV_per_angstrom": 0.097, "dopants": {"Ca": {"effective_coordination_number": 4.82, "oxygen_bond_angstrom": 2.423, "share_of_its_oxygens_on_Si": 0.36, "share_of_its_oxygens_on_Hf": 0.82}, "Mg": {"effective_coordination_number": 3.91, "oxygen_bond_angstrom": 2.0, "share_of_its_oxygens_on_Si": 0.56, "share_of_its_oxygens_on_Hf": 0.5}}, "Si_O_Si_bridges": 41, "oxygens_on_one_Si": 14, "O_O_bonds": 0}, "structure_from_the_learned_potentials": {"cell_angstrom": [10.5, 10.5, 28.0], "elements": "O O O Si O Si O Si O O O Si Si O Si O Si O O Si O O O Si Si O O O Si Si O Si O Si O Si O Si O Si O O Si O Si O O O O Si O O O O O O O O O O Si O Si O Si O O O O O Si O O O O O Hf O Hf Hf Hf Hf O O O O Hf O O Hf O O Hf O O Hf O O Hf O O O Hf O O O O Hf O Hf Hf O O O Hf O Hf O Hf O Hf O O Hf O O O O O O O O O O Hf Hf O Hf O Hf O O Hf O Mg O O O Mg O O O Ca Mg O Ca Mg Mg Mg O", "tags": "0001011001011100000101101101110001101010100110110100101011000011010100011111211122112121222222122211211121212212221112121112222121121121221221121111111111111111", "positions_angstrom": [[5.747, 2.725, 7.658], [1.735, 3.892, 5.689], [0.318, 4.396, 7.836], [6.483, 2.795, 9.092], [6.294, 5.914, 7.518], [5.092, 4.355, 11.329], [1.903, 3.955, 10.015], [0.259, 4.372, 6.208], [9.318, 0.576, 5.427], [9.523, 3.508, 12.342], [5.131, 6.697, 5.422], [9.699, 9.839, 10.742], [0.805, 4.978, 9.308], [7.889, 2.446, 14.313], [8.843, 1.992, 6.088], [10.344, 5.91, 5.805], [7.461, 5.685, 8.62], [9.013, 8.357, 6.067], [1.593, 8.544, 7.791], [1.64, 0.202, 16.092], [6.5, 4.325, 5.467], [5.763, 9.172, 9.6], [10.037, 10.237, 12.262], [5.953, 2.95, 6.069], [1.55, 8.071, 9.332], [6.699, 7.507, 12.402], [3.918, 0.04, 8.654], [10.117, 5.158, 10.424], [10.258, 4.92, 12.051], [4.276, 8.979, 8.988], [9.634, 3.344, 5.598], [9.035, 6.769, 6.269], [1.346, 0.962, 8.46], [2.212, 3.633, 11.61], [5.985, 0.138, 11.757], [6.416, 5.857, 5.888], [0.295, 8.759, 10.156], [2.049, 9.017, 6.309], [6.946, 1.281, 9.511], [10.226, 0.905, 8.49], [7.327, 6.451, 10.032], [4.352, 7.884, 7.761], [3.193, 3.701, 6.417], [1.442, 6.464, 9.222], [6.425, 6.352, 11.369], [0.735, 9.336, 5.451], [3.021, 8.478, 9.941], [4.903, 5.921, 10.857], [9.304, 1.963, 7.656], [6.671, 10.352, 10.358], [8.743, 6.346, 7.842], [9.842, 10.011, 7.764], [9.651, 6.021, 13.093], [4.4, 3.028, 5.504], [8.139, 9.566, 10.45], [3.531, 5.275, 6.898], [5.394, 3.259, 10.201], [1.787, 2.153, 12.086], [7.236, 1.981, 5.752], [2.794, 10.474, 6.416], [9.833, 9.723, 6.164], [7.792, 6.409, 5.314], [6.712, 2.347, 15.36], [5.562, 3.46, 14.969], [3.943, 6.858, 6.524], [9.919, 0.873, 10.081], [7.516, 4.09, 8.937], [6.777, 9.062, 14.61], [2.828, 7.73, 5.711], [3.059, 2.506, 7.539], [2.815, 0.906, 7.769], [0.208, 0.06, 17.0], [7.829, 10.435, 17.445], [1.298, 0.305, 14.522], [10.372, 4.767, 15.699], [0.2, 7.458, 16.847], [0.337, 5.485, 22.256], [5.959, 5.594, 17.635], [3.317, 7.91, 14.938], [0.557, 1.492, 18.571], [2.088, 8.149, 21.151], [7.336, 5.486, 22.256], [6.536, 4.775, 12.107], [1.359, 4.784, 12.407], [7.337, 6.738, 20.672], [4.601, 8.337, 16.634], [9.086, 8.149, 21.154], [5.565, 2.648, 19.038], [7.334, 4.014, 20.868], [5.583, 2.898, 21.158], [0.335, 9.264, 20.868], [9.085, 4.338, 22.683], [7.338, 0.233, 22.262], [7.334, 1.487, 20.68], [1.616, 5.226, 18.247], [0.336, 0.232, 22.262], [5.591, 9.586, 22.683], [2.086, 4.335, 22.686], [1.772, 4.167, 16.613], [0.295, 2.865, 17.21], [7.339, 9.266, 20.865], [5.551, 7.982, 19.073], [7.237, 6.828, 18.507], [3.681, 3.742, 17.216], [5.581, 1.53, 22.634], [5.88, 0.979, 15.585], [2.084, 6.778, 22.624], [0.211, 6.547, 18.61], [5.586, 6.78, 22.626], [3.835, 5.485, 22.254], [5.72, 5.296, 15.632], [3.833, 4.012, 20.866], [9.084, 9.584, 22.686], [9.088, 1.528, 22.634], [0.308, 6.542, 14.924], [9.166, 8.12, 18.927], [6.17, 9.614, 16.349], [2.083, 1.525, 22.637], [9.287, 8.93, 16.927], [5.583, 4.34, 22.68], [3.763, 1.886, 18.24], [2.085, 2.724, 19.108], [2.436, 9.314, 16.415], [2.084, 2.895, 21.161], [0.336, 6.737, 20.671], [3.836, 6.738, 20.67], [2.088, 9.583, 22.681], [7.473, 5.626, 14.864], [9.088, 6.778, 22.628], [3.982, 9.388, 13.814], [2.145, 7.887, 19.024], [0.336, 1.485, 20.679], [2.183, 5.93, 15.599], [8.959, 5.529, 18.305], [9.084, 2.897, 21.16], [3.571, 9.131, 18.273], [3.833, 1.486, 20.679], [5.589, 8.149, 21.152], [7.505, 7.944, 16.869], [3.838, 0.232, 22.261], [3.841, 9.265, 20.867], [9.055, 2.266, 19.01], [7.232, 1.576, 18.489], [0.336, 4.012, 20.869], [0.306, 9.331, 13.746], [3.784, 3.795, 12.086], [7.4, 2.805, 16.856], [5.021, 0.2, 18.037], [7.793, 7.461, 14.13], [4.664, 6.503, 14.553], [9.489, 8.333, 14.9], [1.536, 7.848, 13.946], [3.894, 5.483, 18.756], [8.041, 4.192, 13.532], [2.381, 0.259, 18.665], [3.346, 1.023, 13.585], [9.12, 3.918, 17.039], [10.341, 1.74, 12.135], [5.751, 9.198, 12.991], [2.547, 1.537, 16.416]]}, "structure_after_r2SCAN": {"cell_angstrom": [10.5, 10.5, 28.0], "elements": "O O O Si O Si O Si O O O Si Si O Si O Si O O Si O O O Si Si O O O Si Si O Si O Si O Si O Si O Si O O Si O Si O O O O Si O O O O O O O O O O Si O Si O Si O O O O O Si O O O O O Hf O Hf Hf Hf Hf O O O O Hf O O Hf O O Hf O O Hf O O Hf O O O Hf O O O O Hf O Hf Hf O O O Hf O Hf O Hf O Hf O O Hf O O O O O O O O O O Hf Hf O Hf O Hf O O Hf O Mg O O O Mg O O O Ca Mg O Ca Mg Mg Mg O", "tags": "0001011001011100000101101101110001101010100110110100101011000011010100011111211122112121222222122211211121212212221112121112222121121121221221121111111111111111", "positions_angstrom": [[5.747, 2.725, 7.658], [1.735, 3.892, 5.689], [0.318, 4.396, 7.836], [6.475, 2.789, 9.09], [6.294, 5.914, 7.518], [4.936, 4.325, 11.21], [1.768, 3.892, 10.06], [0.259, 4.372, 6.208], [9.318, 0.576, 5.427], [9.362, 3.361, 12.248], [5.131, 6.697, 5.422], [9.64, 9.81, 10.655], [0.737, 4.954, 9.322], [7.674, 2.184, 14.135], [8.843, 1.992, 6.088], [10.344, 5.91, 5.805], [7.461, 5.685, 8.62], [9.013, 8.357, 6.067], [1.593, 8.544, 7.791], [1.326, -0.074, 15.89], [6.5, 4.325, 5.467], [5.723, 9.155, 9.606], [9.839, 10.15, 12.2], [5.953, 2.95, 6.069], [1.53, 8.045, 9.327], [6.487, 7.423, 12.337], [3.918, 0.04, 8.654], [9.986, 5.105, 10.363], [10.041, 4.801, 11.974], [4.25, 8.974, 8.984], [9.634, 3.344, 5.598], [9.035, 6.769, 6.269], [1.346, 0.962, 8.46], [2.059, 3.597, 11.664], [6.053, 0.11, 11.739], [6.416, 5.857, 5.888], [0.276, 8.737, 10.137], [2.049, 9.017, 6.309], [6.941, 1.276, 9.488], [10.226, 0.905, 8.49], [7.291, 6.449, 10.021], [4.352, 7.884, 7.761], [3.193, 3.701, 6.417], [1.396, 6.435, 9.256], [6.288, 6.296, 11.268], [0.735, 9.336, 5.451], [2.998, 8.461, 9.935], [4.804, 5.871, 10.662], [9.304, 1.963, 7.656], [6.67, 10.333, 10.314], [8.743, 6.346, 7.842], [9.842, 10.011, 7.764], [9.35, 5.884, 12.976], [4.4, 3.028, 5.504], [8.112, 9.52, 10.27], [3.531, 5.275, 6.898], [5.306, 3.195, 10.145], [1.694, 2.139, 12.239], [7.236, 1.981, 5.752], [2.794, 10.474, 6.416], [9.833, 9.723, 6.164], [7.792, 6.409, 5.314], [6.419, 2.044, 15.095], [5.252, 3.116, 14.623], [3.943, 6.858, 6.524], [9.913, 0.85, 10.068], [7.516, 4.09, 8.937], [6.63, 8.868, 14.512], [2.828, 7.73, 5.711], [3.059, 2.506, 7.539], [2.815, 0.906, 7.769], [-0.114, -0.204, 16.776], [7.49, 10.161, 17.263], [1.01, 0.089, 14.326], [10.132, 4.512, 15.397], [-0.113, 7.191, 16.661], [-0.012, 5.176, 22.013], [5.61, 5.306, 17.395], [3.112, 7.668, 14.697], [0.19, 1.247, 18.322], [1.74, 7.84, 20.908], [6.987, 5.176, 22.013], [6.374, 4.727, 12.006], [1.133, 4.733, 12.418], [6.989, 6.429, 20.429], [4.276, 8.021, 16.44], [8.738, 7.84, 20.911], [5.227, 2.359, 18.8], [6.986, 3.705, 20.625], [5.235, 2.589, 20.915], [-0.013, 8.955, 20.625], [8.736, 4.028, 22.44], [6.989, -0.076, 22.019], [6.986, 1.178, 20.437], [1.257, 4.926, 18.039], [-0.012, -0.077, 22.019], [5.242, 9.277, 22.44], [1.738, 4.026, 22.442], [1.449, 3.907, 16.392], [-0.056, 2.587, 16.92], [6.99, 8.957, 20.622], [5.224, 7.684, 18.832], [6.896, 6.518, 18.265], [3.384, 3.488, 16.945], [5.233, 1.221, 22.391], [5.547, 0.694, 15.311], [1.736, 6.469, 22.38], [-0.164, 6.228, 18.383], [5.238, 6.472, 22.382], [3.486, 5.176, 22.011], [5.366, 4.93, 15.413], [3.484, 3.703, 20.622], [8.736, 9.275, 22.443], [8.739, 1.219, 22.391], [0.107, 6.332, 14.743], [8.823, 7.81, 18.707], [5.841, 9.327, 16.183], [1.735, 1.216, 22.393], [8.962, 8.659, 16.704], [5.235, 4.031, 22.437], [3.433, 1.626, 18.012], [1.733, 2.45, 18.842], [2.118, 9.033, 16.18], [1.736, 2.586, 20.918], [-0.013, 6.428, 20.427], [3.488, 6.429, 20.427], [1.74, 9.274, 22.438], [7.176, 5.277, 14.781], [8.74, 6.47, 22.385], [3.853, 9.224, 13.744], [1.825, 7.588, 18.785], [-0.013, 1.176, 20.436], [1.948, 5.702, 15.47], [8.612, 5.219, 18.013], [8.736, 2.588, 20.916], [3.204, 8.866, 18.038], [3.485, 1.177, 20.435], [5.24, 7.84, 20.908], [7.192, 7.654, 16.655], [3.49, -0.076, 22.018], [3.492, 8.956, 20.624], [8.72, 1.988, 18.781], [6.903, 1.321, 18.255], [-0.012, 3.703, 20.625], [0.064, 9.084, 13.562], [3.638, 3.852, 12.022], [7.033, 2.532, 16.606], [4.659, -0.073, 17.776], [7.523, 7.173, 14.055], [4.435, 6.229, 14.327], [9.249, 8.092, 14.72], [1.321, 7.612, 13.725], [3.521, 5.353, 18.441], [7.79, 3.95, 13.352], [2.023, -0.003, 18.392], [3.262, 0.938, 13.828], [8.774, 3.682, 16.631], [10.262, 1.604, 12.321], [5.644, 9.154, 12.897], [2.302, 1.243, 16.153]]}, "run_times": ["melt and quench of 2 cells with the learned potential PET-MAD, 64 runs (160 atoms): 2,763 to 6,867 s each on 4 vCPUs (AMD EPYC).", "r²SCAN relaxation, 128 runs (160 atoms): 96 to 1,149 s each on 16 vCPUs (AMD EPYC, Intel Xeon).", "HSE06 single point, 4 runs (160 atoms): 396 to 776 s each on 16 vCPUs (AMD EPYC, Intel Xeon)."]}